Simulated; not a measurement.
{"formula": "TaPd8Al2", "space_group": "Immm", "property": "plasma frequency and Fermi velocity", "method": {"name": "r²SCAN", "program": "The DFT code and BoltzTraP2 26.3.1", "known_error": "In our tests on 28 metals, its plasma frequencies missed the measured ones by 13% in the median and were mostly too high, most of all in the magnets Fe and FeSn, at 1.7 and 2.6 times the measured."}, "notes": ["BoltzTraP2 interpolated the bands from 4163 irreducible k-points. The sums over the Fermi surface are at 300 K, without spin–orbit coupling. The plasma frequency is Drude's, unscreened. All electrons are taken to have one mean free path λ, which isn't calculated. Correlations that make electrons heavier are left out."], "structure": {"cell": {"a": 3.983, "b": 6.884, "c": 12.144}, "sites": [["Ta", "2a", 0, 0, 0], ["Pd", "4h", 0, 0.2028, 0.5], ["Pd", "4j", 0.5, 0, 0.1471], ["Pd", "8l", 0, 0.2768, 0.1635], ["Al", "4i", 0, 0, 0.3147]], "relaxed_in": "r²SCAN", "starting_structure": "a calculated one from the Alexandria database"}, "values": {"plasma_frequency_eV": 3.91, "rms_fermi_velocity_1e5_m_per_s": 5.35, "resistivity_times_mean_free_path_1e-16_ohm_m2": 18.8, "lowest_plasma_frequency_eV": 3.07, "highest_plasma_frequency_eV": 4.58, "resistivity_times_mean_free_path_along_best_axis_1e-16_ohm_m2": 14.2, "resistivity_times_mean_free_path_along_worst_axis_1e-16_ohm_m2": 26.0}, "ground_state": {"method": "r²SCAN", "program": "dft", "energy_above_hull_meV_per_atom": 35, "magnetic_order": "none"}, "notes_on_the_results": {"notes": ["The plasma frequency is 4.58 eV along b, 3.93 along a and 3.07 along c, with a root mean square of 3.91. On their own k-mesh, these sums have 0.31 states per eV and atom at the Fermi level.", "The resistivity times λ is 14.2 × 10⁻¹⁶ Ω m² along b, 19.7 along a and 26.0 along c, with a harmonic mean of 18.8."]}, "run_times": {"this_property": ["r²SCAN single point with band energies, 14 runs (11 atoms, 300 k-points): from 10 s (bands at 93 k-points) to 28 s (bands at 833 k-points) on 16 vCPUs (AMD EPYC), summing to 4.9 min.", "BoltzTraP2, band interpolation and Boltzmann transport, 4 runs (11 atoms, 4 bands): from 4 s (93 irreducible k-points) to 13 s (1,513 irreducible k-points) on 4 vCPUs (Intel Xeon), summing to 28 s.", "BoltzTraP2, band interpolation and Boltzmann transport (11 atoms, 4 bands, 4,163 irreducible k-points): 73 s on 32 vCPUs (AMD EPYC).", "Together these used 2.0 vCPU-hours."]}}